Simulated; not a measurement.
{"formula": "LuNi2B2C", "space_group": "I4/mmm", "property": "relaxed structure and ground state", "method": {"name": "BEEF-vdW", "program": "VASP 6.6.1", "in_general": "The crystal is relaxed with density functional theory in VASP, a plane-wave PAW code, using BEEF-vdW, a nonlocal van der Waals functional that was trained on molecules, solids and surfaces, with spin. DFT starts from a learned potential's guess (PET-MAD or PET-OMat) where that lies near the starting structure, and from the starting structure too where the guess goes far. A few collinear magnetic orders are tried wherever a moment survives, and the relaxation keeps the starting symmetry unless such an order lowers it. All this is at 0 K, for perfectly ordered crystals, without zero-point energy, spin–orbit coupling or a Hubbard U. VASP gives the energies, forces and stresses, and our own optimiser moves the atoms and the cell, with the stress corrected for the finite cutoff."}, "structure": {"cell": {"a": 3.485, "c": 10.584}, "sites": [["Lu", "2a", 0, 0, 0], ["Ni", "4d", 0, 0.5, 0.25], ["B", "4e", 0, 0, 0.3595], ["C", "2b", 0, 0, 0.5]], "relaxed_in": "BEEF-vdW", "starting_structure": "a calculated one from the Materials Project", "before_relaxation": {"space_group": "I4/mmm", "cell": {"a": 3.466, "c": 10.546}, "sites": [["Lu", "2a", 0, 0, 0], ["Ni", "4d", 0, 0.5, 0.25], ["B", "4e", 0, 0, 0.359], ["C", "2b", 0, 0, 0.5]]}}, "values": {"volume_Å3_per_atom": 10.71, "density_g_per_cm3": 8.42, "formation_energy_eV_per_atom": -0.46, "band_gap_eV": 0.0, "magnetic_order": "none"}, "notes_on_the_results": {"notes": ["Relaxed LuNi₂B₂C: space group I4/mmm, 6 atoms in the primitive cell, 10.71 Å³ per atom, 8.42 g/cm³", "Neighbours: Lu has 4 C at 2.46 Å, 8 B at 2.88 Å, 8 Ni at 3.17 Å and 4 Lu at 3.49 Å. Ni has 4 B at 2.09 Å, 4 Ni at 2.46 Å and 4 Lu at 3.17 Å [NiB₄ tetrahedron]. B has 1 C at 1.49 Å, 4 Ni at 2.09 Å and 4 Lu at 2.88 Å. C has 2 B at 1.49 Å (180° apart) and 4 Lu at 2.46 Å.", "Formation energy: −0.460 eV per atom, from hcp Lu (space group P6_3/mmc), ferromagnetic fcc Ni (space group Fm-3m), α-rhombohedral B (space group R-3m) and graphite (space group P6_3/mmc).", "Magnetism: no moments. No lower state came from starting with parallel spins.", "Band gap (BEEF-vdW): none, so it is a metal. The density of states at the Fermi level, averaged over about 0.1 eV, is 0.60 per eV per atom."]}, "run_times": {"this_calculation": ["VASP, BEEF-vdW single point, 4 runs (6 atoms): from 32 s (72 k-points, spin-polarised, light settings) to 71 s (800 k-points) on 16 vCPUs, summing to 3.0 min.", "The learned potential PET-OMat, finite-difference Hessian to precondition DFT's relaxation, 2 runs (6 atoms): 4 to 8 s each on 4 vCPUs.", "VASP, BEEF-vdW relaxation, 2 runs (6 atoms, 3 steps): 65 s (288 k-points) and 2.0 min (800 k-points) on 16 vCPUs (Intel Xeon).", "VASP, BEEF-vdW single point with band energies (6 atoms, 800 k-points, bands at 172 k-points): 74 s on 16 vCPUs (Intel Xeon).", "Together these used 2.0 vCPU-hours."]}}